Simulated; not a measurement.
{"formula": "YGe", "space_group": "I4_1/amd", "property": "surface energy and work function", "of": {"face": "(0 0 1)", "termination": "Y, with Ge at 0.57 Å beneath it as cut"}, "method": {"name": "r²SCAN on a slab", "program": "dft", "known_error": "In our r²SCAN tests, work functions were 0.2 eV too low on average and up to 0.7 (37 faces of 16 crystals), and five elements' mean surface energies within 21% of measurement; compounds' are untested."}, "notes": ["The surface stress is rough: in our test on one face of a metal, it went from 0.8 to 1.9 N/m with the mesh and the thickness.", "The cut breaks 11.8 Y–Ge (2.98 Å) bonds per nm², for the two new faces together.", "The slab is bare and stoichiometric. A learned potential (PET-OMat) chose its cut and starting positions, from which r²SCAN relaxed it. A reconstruction may have been missed, and no other thickness was tried."], "caution": "Some of these results are doubtful; see the notes after them.", "structure": {"origin_choice": 2, "cell": {"a": 4.117, "c": 21.561}, "sites": [["Y", "8e", 0, 0.25, 0.0691], ["Ge", "8e", 0, 0.25, 0.2073]], "relaxed_in": "r²SCAN", "starting_structure": "a calculated one from the Alexandria database", "slab": {"atoms": 8, "thickness_A": 10.8, "surface_cell": {"a": 4.12, "b": 4.12, "gamma": 90.0}}}, "values": {"surface_energy_J_per_m2": 0.97, "work_function_eV": 2.55, "tensile_surface_stress_averaged_over_directions_N_per_m": 1.1, "outer_atoms_move_out_from_slab_middle_A": {"Y": -0.08}}, "ground_state": {"method": "r²SCAN", "program": "dft", "energy_above_hull_meV_per_atom": 29, "magnetic_order": "ferromagnetic", "kind_of_order_is_decided_in_this_method": false}, "notes_on_the_results": {"notes": ["The slab loses the crystal's weak moments, of up to 0.06 μB, so its energy is counted from the crystal without them. A run can lose moments even where they would lower its energy, so a slab with moments may be lower.", "The remaining notes are on the crystal's structure and ground state.", "The crystal lies 29 meV per atom above another structure of this formula, one from the Materials Project in space group Cmcm.", "The magnetic order is undecided, since the lowest states are too close to rank with confidence. DFT often gives a metal weak moments that the real one lacks, so this one's may not be real."]}, "run_times": {"this_property": ["The learned potential PET-OMat, first guess at the structure, which DFT may not use (8 atoms): 14 s on 4 vCPUs (AMD EPYC).", "The learned potential PET-OMat, screening and relaxations of candidate slabs, 3 runs (at most 96 atoms): from 44 s (1 face) to 2.5 min (13 faces) on 16 vCPUs (AMD EPYC), summing to 3.9 min.", "r²SCAN relaxation in a fixed cell, 4 runs (spin-polarised, cell with vacuum): from 11 s (8 atoms, 81 k-points, 4 steps) to 6.5 min (24 atoms, 27 k-points, 15 steps) on 16 vCPUs, summing to 9.6 min.", "r²SCAN single point (8 atoms, 196 k-points, cell with vacuum): 30 s on 4 vCPUs (AMD EPYC).", "r²SCAN single point, 6 runs: from 26 s (8 atoms, 1,372 k-points) to 10 min (24 atoms, 70 k-points, spin-polarised, cell with vacuum) on 16 vCPUs, summing to 21 min.", "Together these used 9.2 vCPU-hours.", "These runs were for 3 cuts of its faces together."]}}